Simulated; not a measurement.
{"step": "Mo(NH3)Cl5* → Mo(NH2)Cl5* + H*", "face": "β-Mo₂N(001)", "about": "Part of a network of reactions for the thermal atomic layer deposition of Mo2N on itself. The slab was cut from the crystal at rev-vdW-DF2's lattice (a = 4.244, c = 7.987 Å), and is 10.3 Å thick, with its lowest 67% of atoms held and Mo and N outermost. In rev-vdW-DF2 it had the lowest surface energy of 12 endings with the film's own formula, of 8 low-index faces that aren't polar, each in its smallest cell. In rev-vdW-DF2's tests of this slab with Cl, CO and an adatom, a finer k-mesh than the energies' moved an energy of adsorption by up to 0.03 eV (1.3%), a wider cell (where the site was the same) by 0.01 eV (0.4%), and more held layers by 0.01 eV (0.6%), where the percentages are of those energies' mean size. In rev-vdW-DF2 3.5% of the bulk crystal's phonon modes are imaginary, down to 125i cm⁻¹, so it may distort, though this slab didn't. By that functional's static energies this ending would take up more N wherever the film is stable, so a lone fragment here binds to a face that would probably be partly covered. Vibrations are taken on a rigid slab, so by the reduced mass the stretch of a bond to one of its N, other than H's, can be a quarter or more too low. The film is taken to be this form of the crystal, though it may grow in another, or be amorphous.", "method": "Plane-wave PAW DFT in our DFT code. rev-vdW-DF2 made the structures and vibrations, from starts that learned potentials proposed, and r²SCAN+rVV10, optB88-vdW and RPBE are single points on those structures. optB88-vdW is close kin to rev-vdW-DF2, so their agreement shows little, and RPBE has no dispersion, so it binds large fragments too weakly. A star marks what is adsorbed. Each fragment is alone in its cell on a clean face, where a film that grows is crowded and rough. Energies are electronic, with no zero-point energy unless they say so. The slab is Mo72N36, with its lowest 72 atoms held, in a cell of 1.08 nm² by 27.5 Å, with a dipole correction. Its k-mesh is 2×2 shifted for structures and 3×3 shifted for energies, which are extrapolated from a Gaussian smearing of 0.2 eV. Each energy had a search for lower electronic states. rev-vdW-DF2's also tested for a magnet, and the other methods have spin only where it found one. Wavenumbers are with the slab held still, so by the reduced mass the stretch of a bond to one of its atoms is too low, by up to about half where that atom is much the lighter. Reactants and products are each at their lowest found, and apart, from runs that aren't among those timed here. Atoms count as bonded within 1.22 times the sum of their covalent radii plus 0.1 Å, and hollows of different stacking aren't told apart.", "search": "The learned potential PET-MAD began 36 scans and 80 guesses with the bonds half made, and refined the lowest. Another learned potential climbed from 32 copies of the lowest tops. DFT tried 2 of the lowest paths, and a lower one may exist. Moves between sites and conformers are taken to be faster than the step. One calculator jumped between all these structures, which is the likely cause of any warning on its trajectory's energy.", "known_errors": ["Against 15 barriers of small molecules on Ru, Rh, Ir and NiAl, derived from measurements (three are those of functionals that match molecular beams, one of them RPBE), the mean absolute error was 0.41 eV (46% of the mean size) in rev-vdW-DF2, 0.50 (55%) in r²SCAN+rVV10, 0.35 (39%) in optB88-vdW and 0.16 (18%) in RPBE. On average rev-vdW-DF2 put the 7 from the gas 0.56 eV (77%) too low, the 5 splittings on the surface 0.29 eV (31%) too low and the 3 recombinations 0.28 eV (22%) too high. In rev-vdW-DF2, 29 differences between them of over 0.2 eV (0.87 on average) were 58% off, and 86% had the right sign. So rev-vdW-DF2 missed our pass mark (0.2 eV and 25%, with differences under 50% off and 85% right in sign). RPBE met it. Trends between faces are barely tested. No measured case had a halogen, a precursor or a large ligand, or was on Mo or a silicide.", "In all 26 whole reactions that were checked against tabulated enthalpies (of metal halides, carbonyls and RuO₄), all four methods put the way from the gaseous precursor to the film too far uphill, by a mean 1.6 to 1.9 eV a molecule (47% to 57% of the mean size). Their spread doesn't show this error, and how it's shared among the steps is unknown.", "A random 162 steps were searched again on PET-MAD alone, about three times as hard and from another seed. In rev-vdW-DF2 its top was over 0.1 eV lower (about 14% of a typical barrier) in 24, and that much higher in 11. Only 10 of the lower ones were converged saddles that lead to the products, and those were at most 0.5 eV lower.", "As a test of the program alone, VASP made r²SCAN+rVV10 single points on the same structures for 1099 steps of smaller fragments without spin. Its barriers differed from our DFT code's by a mean 0.004 eV (0.6% of their mean size), and by at most 0.03."], "outcome": "On the lowest proposed path DFT couldn't converge this step's saddle, so the barrier is only an estimate, which may be too high or too low. The top is no stationary point: DFT relaxed it with its reacting coordinates held where PET-MAD's path was highest, and with springs on any other bond within the adsorbate that was about to part. Its distances from the slab were held too, as a first relaxation slid away from that point or was otherwise unsound. ", "reaction_energy_eV": {"rev-vdW-DF2": 0.12, "r²SCAN+rVV10": 0.25, "optB88-vdW": 0.24, "RPBE": 0.17, "range": "0.13 eV, 67% of their mean size (0.13 eV without RPBE)", "signs": "agree"}, "in_rev-vdW-DF2": {"apart": {"Mo(NH3)Cl5*": "Mo to 1 Mo; Cl to 1 Mo (×4)", "Mo(NH2)Cl5*": "Mo to 1 Mo; Cl to 1 Mo (×3); N to 1 Mo", "H*": "H to 4 Mo"}, "at_the_top": {"bonds_to_the_slab_Å": {"Mo1–Mo(s)": [2.62], "Cl3–Mo(s)": [2.52, 2.58], "Cl4–Mo(s)": [2.43], "Cl5–Mo(s)": [2.5, 2.57]}, "own_bonds_Å": {"Mo1–Cl2": 2.34, "Mo1–Cl3": 2.63, "Mo1–Cl4": 2.59, "Mo1–Cl5": 2.62, "Mo1–Cl6": 2.36, "Mo1–N7": 2.24}, "bader_charge_e": -1.34, "bader_charges_e": {"Mo1": 1.37, "Cl2": -0.55, "Cl3": -0.59, "Cl4": -0.59, "Cl5": -0.58, "Cl6": -0.55, "N7": -1.02}, "work_function_eV": {"clean": 4.15, "with_it": 4.35}, "d_band_centre_of_the_bonded_atoms_when_clean_eV": -0.31, "moment_of_the_cell_μB": 0.87, "largest_move_of_a_slab_atom_Å": 0.3, "structure_Å": "Mo1 0.00 0.00 2.50; Cl2 1.33 -1.76 3.31; Cl3 2.36 0.93 1.81; Cl4 -0.83 2.43 2.16; Cl5 -1.35 -2.07 1.62; Cl6 -1.87 -0.12 3.94; N7 0.87 1.22 4.16; H8 1.19 2.15 3.91; H9 1.64 0.71 4.60; H10 0.11 1.32 4.86; Mo(s) -0.28 -0.54 -0.05; Mo(s) 2.71 2.36 -0.31; Mo(s) 2.67 -0.48 -0.25; Mo(s) -0.29 2.44 -0.21; Mo(s) -0.35 -3.51 -0.25"}}, "doubts": ["Some of these results are doubtful; see the notes after them."], "notes_on_the_results": {"doubts": ["Mo(NH3)Cl5* has a moment in r²SCAN+rVV10 that differs from rev-vdW-DF2's by over 2 μB, so that energy may include the slab's own magnetism.", "Mo(NH2)Cl5* has a moment in r²SCAN+rVV10 that differs from rev-vdW-DF2's by over 2 μB, so that energy may include the slab's own magnetism.", "The top has a moment in r²SCAN+rVV10 that differs from rev-vdW-DF2's by over 2 μB, so that energy may include the slab's own magnetism."]}, "run_times": ["a search for a fragment's poses with the learned potential PET-MAD (118 atoms): 2,143 s on 16 vCPUs (Intel Xeon).", "a search for a step's saddles with the learned potential PET-MAD (118 atoms): 6,894 s on 16 vCPUs (Intel Xeon).", "rev-vdW-DF2 search for a saddle and its ends in our DFT code, with the learned potential PET-MAD choosing the steps (118 atoms): 16,943 s on 16 vCPUs (Intel Xeon).", "rev-vdW-DF2 relaxation of a slab in our DFT code (108 atoms): 56 s on 16 vCPUs (AMD EPYC).", "rev-vdW-DF2 single point on a slab in our DFT code, with a search for lower electronic states, 2 runs (108 atoms): 31 to 1,487 s each on 16 vCPUs (AMD EPYC, Intel Xeon).", "r²SCAN+rVV10 single point on a slab in our DFT code, with a search for lower electronic states (108 atoms): 227 s on 16 vCPUs (AMD EPYC).", "optB88-vdW single point on a slab in our DFT code, with a search for lower electronic states (108 atoms): 95 s on 16 vCPUs (Intel Xeon).", "RPBE single point on a slab in our DFT code, with a search for lower electronic states (108 atoms): 122 s on 16 vCPUs (Intel Xeon).", "searches for saddles and their ends with a learned potential, and not DFT (118 atoms): 25 s on one shared H100.", "rev-vdW-DF2 relaxation of a held top in our DFT code, with the learned potential PET-MAD choosing the steps (118 atoms): 275 s on 16 vCPUs (Intel Xeon).", "rev-vdW-DF2 single point on a slab in our DFT code, with a search for lower electronic states (118 atoms): 248 s on 32 vCPUs (AMD EPYC).", "r²SCAN+rVV10 single point on a slab in our DFT code, with a search for lower electronic states (118 atoms): 925 s on 32 vCPUs (AMD EPYC).", "optB88-vdW single point on a slab in our DFT code, with a search for lower electronic states (118 atoms): 258 s on 32 vCPUs (AMD EPYC).", "RPBE single point on a slab in our DFT code, with a search for lower electronic states (118 atoms): 206 s on 32 vCPUs (AMD EPYC).", "rev-vdW-DF2 force constants of an adsorbate by finite differences in our DFT code, 2 runs (118 atoms): 1,214 to 3,259 s each on 16 vCPUs (AMD EPYC, Intel Xeon)."]}